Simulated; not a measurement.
{"formula": "La3BiTe2", "space_group": "P-3m1", "property": "orbital make-up of the electronic states", "method": {"name": "r²SCAN+rVV10, with Löwdin's projections of the states", "program": "our DFT code", "known_error": "In our tests on 61 crystals, our DFT code and VASP agreed within 0.05 eV on a centre and 1 point on a share nine times in ten, but another choice of orbitals often changes a share by 10 to 60% of itself, and typically moves a centre by 0.1 eV, or by 0.3 for an early metal's d and 0.7 for a metal's p."}, "notes": ["Our DFT code projects the states on free atoms' orbitals, made orthogonal by Löwdin's method, and our own script averages over energy, so counts and shares are approximate.", "A shell's centre is the mean energy of the middle 80% of its filled states, over all its element's atoms, and its marks are the means around their 10% and 90% points. Its count includes its share of the bonds, so a formally empty shell has one too.", "Energies are from the Fermi level, and states are counted down to −12 eV, or −17 for La 5d, Bi 6s, Bi 6p, Te 5s and Te 5p. A shell may have gaps between its marks, so its centre is a mean and needn't be a level. Weight in a distant band can pull a mark far out, and the centre too.", "Densities of states are of both spins, and are converged to about 5%, except beside narrow peaks and in dips. Those at the Fermi level are averaged over about 0.1 eV, so beside a steep edge they take in its tail.", "The rest of the states lies in shells that aren't named, such as most elements' outer s, or in no orbital, as between the atoms. Most metals' empty p shells aren't projected on, so their neighbours' counts and shares take in part of that weight.", "The d shell of La is wide enough to take in part of the neighbours' states, so its weight in the filled states and at the Fermi level can be too high.", "The f shell of La is empty in the free atom, so its count is mixed in from other states, and its weight in the filled states and at the Fermi level depends much on the projection.", "These states are calculated without spin–orbit coupling, which would split Bi 6p and Te 5p."], "caution": "The crystal's structure or ground state is in some doubt; see the notes after the results.", "structure": {"cell": {"a": 4.616, "c": 11.252}, "sites": [["La", "1a", 0, 0, 0], ["La", "2d", "1/3", "2/3", 0.332], ["Bi", "1b", 0, 0, 0.5], ["Te", "2d", "1/3", "2/3", 0.8351]], "relaxed_in": "r²SCAN+rVV10", "starting_structure": "a calculated one from the Open Quantum Materials Database"}, "values": {"filled_shells": {"La 5d": {"electrons_per_atom": 2.1, "centre_eV": null, "lower_mark_eV": null, "upper_mark_eV": -0.3}, "La 4f": {"electrons_per_atom": 0.2, "centre_eV": -1.9, "lower_mark_eV": -4.1, "upper_mark_eV": -0.1}, "Bi 6s": {"electrons_per_atom": 1.6, "centre_eV": -10.88, "lower_mark_eV": -11.0, "upper_mark_eV": -10.8}, "Bi 6p": {"electrons_per_atom": 3.7, "centre_eV": -2.35, "lower_mark_eV": -3.3, "upper_mark_eV": -1.8}, "Te 5s": {"electrons_per_atom": 1.6, "centre_eV": -12.23, "lower_mark_eV": -12.4, "upper_mark_eV": -12.0}, "Te 5p": {"electrons_per_atom": 4.4, "centre_eV": -4.01, "lower_mark_eV": -4.8, "upper_mark_eV": -3.2}}, "states_at_the_fermi_level_per_eV_per_atom": 0.53, "mean_states_per_eV_per_atom_in_ranges_from_the_fermi_level": {"−1.5 to 0 eV": 0.22, "−0.3 to 0 eV": 0.45, "0 to 0.3 eV": 0.69, "0 to 1.5 eV": 2.75}, "shares_at_the_fermi_level_percent": {"La 5d": 71, "La 4f": 16, "Te 5p": 4, "Bi 6p": 3, "the rest": 6}, "states_at_the_fermi_level_per_eV_per_atom_of_its_element": {"La 5d": 0.75, "La 4f": 0.17, "Bi 6s": 0.003, "Bi 6p": 0.083, "Te 5s": 0.004, "Te 5p": 0.062}}, "ground_state": {"method": "r²SCAN+rVV10", "program": "our DFT code", "energy_above_hull_meV_per_atom": 5, "magnetic_order": "none"}, "notes_on_the_results": {"notes": ["Part of La 5d lies far down, among the s bands, which pull its lower mark down to −8.1 eV, and can pull its centre too, which comes out at −2.87 eV, so neither is given as a value.", "Within 1.5 eV of the Fermi level the density of states, per eV and atom and averaged over about 0.1 eV, is highest (11.67) at the upper end of that range. Within 1.5 eV of the Fermi level it is lowest (0.012) at −1.35 eV.", "The remaining notes are on the crystal's structure and ground state.", "Another structure of this formula, one from Alexandria in space group Cmmm, lies 5 meV per atom below the crystal."]}, "run_times": {"this_property": ["Our DFT code, r²SCAN+rVV10 single point with density of states (6 atoms, 324 k-points, 1,734-point k-mesh for the density of states): 14 s on 16 vCPUs (AMD EPYC)."]}}